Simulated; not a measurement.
{"formula": "Rb3ScF6", "space_group": "Fm-3m", "property": "electronic permittivity and Born charges", "method": {"name": "HSE06 perturbation theory, with the ions held, on the structure from r²SCAN", "program": "dft", "known_error": "In our tests of HSE06 on 19 crystals without moments, the electronic permittivity was typically 2% from the measured one, and at worst 35% too low."}, "notes": ["The indices and the reflectance, at normal incidence, hold well below the gap and above the vibrations, and the polarisability is by Clausius and Mossotti's relation.", "Tensors have x along a and y in the plane of a and b, and a Born tensor is that of the atom at its site's listed position, with a row for each direction of the field. An element's sites are numbered in the structure's order.", "The remaining notes are on the crystal's structure and ground state.", "The gap of a halide in r²SCAN is typically 25 to 35% too narrow, by our tests."], "caution": "Some of these results are doubtful; see the notes after them.", "structure": {"cell": {"a": 9.254}, "sites": [["Rb", "4a", 0, 0, 0], ["Rb", "8c", 0.25, 0.25, 0.25], ["Sc", "4b", 0.5, 0.5, 0.5], ["F", "24e", 0.2828, 0, 0]], "relaxed_in": "r²SCAN", "starting_structure": "a calculated one from the Open Quantum Materials Database"}, "values": {"electronic_permittivity": 1.98, "refractive_index": 1.41, "principal_refractive_indices": [1.407, 1.407, 1.407], "birefringence": 0.0, "reflectance_below_the_gap": 0.029, "electronic_polarisability_Å3_per_formula_unit": 11.7, "electronic_permittivity_tensor": [[1.98, 0, 0], [0, 1.98, 0], [0, 0, 1.98]], "born_charges_e": [{"site": "Rb1", "mean": 1.27}, {"site": "Rb2", "mean": 1.21}, {"site": "Sc", "mean": 3.35}, {"site": "F", "mean": -1.18, "tensor": [[-1.78, 0, 0], [0, -0.87, 0], [0, 0, -0.87]]}]}, "ground_state": {"method": "r²SCAN", "program": "dft", "energy_above_hull_meV_per_atom": 30, "magnetic_order": "none"}, "notes_on_the_results": {"notes": ["The structure's stability wasn't tested in HSE06. In r²SCAN a vibration at Γ is imaginary, at 90i cm⁻¹.", "The remaining notes are on the crystal's structure and ground state.", "The crystal lies 30 meV per atom above another structure of this formula, one built by analogy with a form of Na₃ScF₆, in space group P2_1/c."]}, "run_times": {"this_property": ["HSE06 single point (10 atoms, 16 k-points): 7 s on 16 vCPUs (AMD EPYC).", "HSE06 DFPT permittivity and Born charges with their ground state (10 atoms, 16 k-points, further k-points of its own for the field's response): 21 s on 16 vCPUs (AMD EPYC).", "Together these used 7.5 vCPU-minutes."]}}